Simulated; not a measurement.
{"formula": "BaRh(BO3)2", "space_group": "R-3", "property": "a calculation that gave no result", "of": {"calculation": "magnetocrystalline anisotropy", "settings": {"functional": "r2SCAN", "self-consistent": false}}, "method": {"name": "magnetocrystalline anisotropy, for the crystal as relaxed in r²SCAN", "program": "dft"}, "notes": ["The remaining notes are on the crystal's structure and ground state.", "r²SCAN can choose the wrong magnetic order, or give one to a crystal that really has none."], "caution": "The crystal's structure or ground state is in some doubt; see the notes after the results.", "structure": {"cell": {"a": 4.943, "c": 17.58}, "sites": [["Ba", "3a", 0, 0, 0], ["Rh", "3b", 0, 0, 0.5], ["B", "6c", 0, 0, 0.2264], ["O", "18f", 0.0306, 0.4253, 0.899]], "relaxed_in": "r²SCAN", "starting_structure": "a calculated one from the Alexandria database"}, "ground_state": {"method": "r²SCAN", "program": "dft", "energy_above_hull_meV_per_atom": 94, "magnetic_order": "antiferromagnetic"}, "notes_on_the_results": {"notes": ["The anisotropy is not settled, since second variation couldn't be solved, and self-consistent runs alone aren't made for an order of so low a symmetry. The finest k-mesh has 72 points, with a smearing of 0.05 eV.", "The remaining notes are on the crystal's structure and ground state.", "A distortion to a lower symmetry strains the crystal by up to 2.3% and shifts atoms by up to 0.07 Å, which is averaged out in the structure that is given.", "Without a U, the gap in r²SCAN of a compound with moments on an open d shell can be several times too narrow.", "The ground state leaves out spin–orbit coupling, which is strong on Rh, and can change or remove the moments, and with them the order and any gap."]}, "run_times": {"this_calculation": ["r²SCAN single point with force-theorem magnetic anisotropy, stopped by an error (20 atoms, 72 k-points, spin-polarised): 39 s on 16 vCPUs (AMD EPYC).", "r²SCAN single point (20 atoms, 72 k-points, spin-polarised): 19 s on 16 vCPUs (AMD EPYC).", "pymatgen, Ewald sums of magnetic dipoles: 1 s on 4 vCPUs (AMD EPYC).", "Together these used 16 vCPU-minutes."]}}